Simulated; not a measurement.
{"formula": "Nb3Cl8", "space_group": "P-3m1", "property": "orbital make-up of the electronic states", "method": {"name": "r²SCAN+rVV10, with Löwdin's projections of the states", "program": "our DFT code", "known_error": "In our tests on 61 crystals, our DFT code and VASP agreed within 0.05 eV on a centre and 1 point on a share nine times in ten, but another choice of orbitals often changes a share by 10 to 60% of itself, and typically moves a centre by 0.1 eV, or by 0.3 for an early metal's d and 0.7 for a metal's p."}, "notes": ["Our DFT code projects the states on free atoms' orbitals, made orthogonal by Löwdin's method, and our own script averages over energy, so counts and shares are approximate.", "A shell's centre is the mean energy of the middle 80% of its filled states, over all its element's atoms, and its marks are the means around their 10% and 90% points. Its count includes its share of the bonds, so a formally empty shell has one too.", "Energies are from the valence-band top, and states are counted down to −17 eV. A shell may have gaps between its marks, so its centre is a mean and needn't be a level. Weight in a distant band can pull a mark far out, and the centre too.", "The shares of the highest filled and the lowest empty state are means over any states that are degenerate with them. Those within 0.3 eV can differ, since a flatter band nearby can outweigh that state.", "The rest of the states lies in shells that aren't named, such as most elements' outer s, or in no orbital, as between the atoms. Most metals' empty p shells aren't projected on, so their neighbours' counts and shares take in part of that weight.", "The remaining notes are on the crystal's structure and ground state.", "r²SCAN+rVV10 can choose the wrong magnetic order, or give one to a crystal that really has none."], "caution": "The crystal's structure or ground state is in some doubt; see the notes after the results.", "structure": {"cell": {"a": 6.74, "c": 12.266}, "sites": [["Nb", "6i", 0.4714, 0.5286, 0.2465], ["Cl", "2d", "1/3", "2/3", 0.0971], ["Cl", "2d", "1/3", "2/3", 0.6437], ["Cl", "6i", 0.1643, 0.8357, 0.8636], ["Cl", "6i", 0.168, 0.832, 0.3804]], "relaxed_in": "r²SCAN+rVV10", "starting_structure": "a calculated one from the Materials Project"}, "values": {"filled_shells": {"Nb 4d": {"electrons_per_atom": 3.7, "centre_eV": -3.38, "lower_mark_eV": -6.8, "upper_mark_eV": -0.8}, "Cl 3p": {"electrons_per_atom": 5.3, "centre_eV": -5.01, "lower_mark_eV": -6.7, "upper_mark_eV": -3.4}}, "shares_within_0.3_eV_of_the_valence_band_top_percent": {"Nb 4d": 68, "Cl 3p": 27, "the rest": 5}, "shares_within_0.3_eV_of_the_conduction_band_bottom_percent": {"Nb 4d": 72, "Cl 3p": 23, "the rest": 5}, "shares_of_the_highest_filled_state_percent": {"Nb 4d": 66, "Cl 3p": 28, "the rest": 6}, "shares_of_the_lowest_empty_state_percent": {"Nb 4d": 73, "Cl 3p": 22, "the rest": 5}}, "ground_state": {"method": "r²SCAN+rVV10", "program": "our DFT code", "energy_above_hull_meV_per_atom": 0, "magnetic_order": "antiferromagnetic", "kind_of_order_is_decided_in_this_method": false}, "notes_on_the_results": {"notes": ["The remaining notes are on the crystal's structure and ground state.", "The magnetic order is undecided, since the lowest states are too close to rank with confidence.", "The gap depends on the order: in r²SCAN+rVV10 and on the same k-points, another state, with a net moment of 1.0 μB per formula unit, has a gap that is 0.12 eV narrower.", "In r²SCAN+rVV10, a gap as narrow as this crystal's is often half the real one, or less."]}, "run_times": {"this_property": ["Our DFT code, r²SCAN+rVV10 single point with density of states (22 atoms, 75 k-points, 500-point k-mesh for the density of states, spin-polarised): 1.8 min on 16 vCPUs (AMD EPYC)."]}}